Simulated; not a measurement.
{"film": "amorphous In–Ga–Zn oxide (In:Ga:Zn = 2:1:1)", "defect": "one added H", "series": "Added H atoms in amorphous In–Ga–Zn oxide (In:Ga:Zn = 2:1:1), from site to site", "method": "Plane-wave PAW DFT in our DFT code, at the one k-point (¼, ¼, ¼) and at the film's own fixed lattice. r²SCAN found the structures, with the middle of a smooth cutoff at 330 eV in the searches and then at 540 eV. HSE06, DD-PBE0 and HISS are single points at those structures, at 510 eV. DD-PBE0 has 1/ε∞ = 0.267 of exact exchange, by the film's calculated ε∞, and HISS is a double range-separated hybrid. An even number of electrons was relaxed without spin, and then tested for a lower magnetic state in r²SCAN, but in the hybrids only at saddles with a narrow gap. \"HSE06, relaxed\" is no single point, but has each structure converged again in HSE06. At each charge DFT relaxed starting structures about the site, and for a full shell that stayed there a learned potential proposed more. The lowest form at the site was taken, which needn't be the lowest in the cell. Where hops were searched, it then settled, step by step, into any lower minimum that it reaches with its electrons kept, either over less than 0.2 eV or, if that minimum is no hop away, by a way no higher than its lowest hop. Values are for the settled form unless they say otherwise. H was searched throughout one sphere, of radius 3.5 Å about an O, so its forms lie at different places. At +1 it's a hydroxyl. At −1 it was searched as H⁻ on metal, and separately as a hydroxyl beside two electrons that metals trap within 4.2 Å of the H, and a level takes the lower of those in each method unless it says otherwise. That second search mostly began by drawing two metals together as the O between them made way. It had no learned potential, hops or settling, so how fast its form arises is unknown, and charge 0 wasn't started from it. A hop moves an O or H by over 1.5 Å to another site, or changes what an H is bonded to. It keeps any trapped electrons at every minimum and saddle on its way, and in r²SCAN has a barrier back of at least 0.15 eV. Its barrier is r²SCAN's highest saddle over the start, with no zero-point energy or correction for images. Where it has several, those within 0.1 eV of that one were tested too, and some lower ones, as where its prefactor is large. Its rate adds the waiting time over any of them that lengthens the wait by a quarter or more in some method. An untested one may still be the slowest. A rate is along that one way, and counts no time in any minimum but the start. A hop's end may fall further. A single hop may be undone, so these aren't the activation energies of diffusion. Climbing-image nudged elastic bands (NEBs) ran towards the likeliest neighbouring minima. A saddle was sought at each hump, and any that converged was relaxed down both sides, until saddles, or NEBs with no hump, joined the two ends, or a few rounds had run. The lowest hops found are given, with each sort of end in turn. Rates are from harmonic transition-state theory with quantum modes and no thermal expansion, times Skodje and Truhlar's tunnelling factor for a parabolic barrier. A prefactor is one saddle's rate divided by exp(−barrier/kT), so it includes the zero-point energy, which the barrier leaves out. Every method's rate has r²SCAN's prefactor, in which any other mode within 15 cm⁻¹ of zero counts as 15. The modes are the whole cell's, at the lower cutoff. Structures and charges are r²SCAN's. In, Ga and Zn count as bonded to O within 2.65, 2.35 and 2.5 Å, and to H within 2.45, 2.2 and 2.25. A bond to O is broken or made if it passes that by 0.15 Å on both sides. Coordinates are in Å from the O, the vacant site, the H or the middle of two H.", "film's_making": "The film is modelled by 8 cubic, periodic and stoichiometric cells of 171 atoms, with no surface and no hydrogen of their own. A learned potential cooled each from a melt, at 10 K/ps from 1,900 to 700 K, at no pressure. r²SCAN relaxed the cells to zero pressure, though a cube keeps a shear stress of about 1 GPa, and aged them: it put a vacancy (neutral, and +2) or a proton at each O, or a hydride beside each metal atom, relaxed, undid that and relaxed again, and kept any form that was over 0.04 eV lower with no O–O or metal–metal bond. A wider search can still find lower ones. A sputtered or ALD film isn't made so, and its structure may differ.", "known_errors": "At 34 sites r²SCAN's search was repeated with twice the effort and another seed. Of their 50 lowest barriers, 37 stayed within 0.05 eV. The rest moved by a median of 24%, and three several-fold, mostly as the defect began in another form. At the full cutoff and with opposite finite differences, 12 hops' r²SCAN prefactors moved by 0.08 of a decade (root mean square; 20%), but the harmonic approximation itself wasn't tested. Converged again in cells eight times as large, in r²SCAN at the lower cutoff, 61 barriers moved by 0.10 eV (root mean square; 12% of their mean), and most where the defect rearranges the film widely. Nine more had saddles whose filled level lay over r²SCAN's conduction edge or within 0.3 eV of it, and at least four of those ionised. Even with their electrons kept at the defect, the nine fell by 25% on average (17% in HSE06 at those structures), and two by over 75%. At the same structures, 31 r²SCAN barriers differed in VASP by 0.05 eV (root mean square; 6%). Against the RPA at the same structures, 36 barriers of defects with H were on average 12% lower in r²SCAN, and 7 to 8% in HSE06 and DD-PBE0, while HISS's scattered by 12%. For 24 of bare vacancies, the root mean square difference was 5% in HSE06 and DD-PBE0, 10% in r²SCAN and 14% in HISS. ", "lab_check": "We found no measurement of single hops in a film, or of H⁻'s, so only H⁺'s long-range diffusion was tested. For H⁺ in crystalline In₂O₃, HSE06's diffusivity at 450 °C was 6 times the measured one, within our bar of 30 times, but its activation energy was 44% (0.21 eV) too high, which misses our bar of 25%. In amorphous InGaZnO₄, HSE06's diffusivity (a geometric mean of eight cells) was off from four measured ones by a factor of 12 (from the logarithms' root mean square), within the bar of 30, being about 12 times too low at 100 °C and 19 times too high at 400. Its activation energy was 54% (0.44 eV) over the slope through those four, which misses the bar of 25%, and the other methods' were 46 to 68% over. The search was widened after the first comparison, in which HSE06 had a factor of 14 and 61%. The four are from one study, by way of a later paper's figure, of films rich in H whose ratio we took to be 1:1:1, and don't lie on one line: deuterium's slope up to 200 °C is 0.89 eV, and H's from 300 °C is 1.29. In crystalline ZnO, where we set no bar as measured slopes disagree, HSE06's diffusivity at 300 °C was about 85 times two measured ones, which traps may lower. Models of films' anneals and transistors' drift that were built on like calculations have missed their tests against measurements.", "cell": {"atoms": "In36 Ga18 Zn18 O99", "side_Å": 12.94, "film's_density_g/cm³": 6.1}, "site": "cell 8, site 147, an O that was chosen at random, apart from its cell's others", "charges": [{"charge": "+1", "start": {"hydrogen_is": "a hydroxyl", "hydrogen": [{"nearest_O_Å": 0.966, "next_O_Å": 2.12, "between_those_O_Å": 2.69, "nearest_O's_metals": "In at 2.12 Å (6 O), In at 2.12 Å (6 O)", "Bader_charge_e": 0.57}]}, "search": "17 relaxations at neighbouring places, 28 NEBs and 35 saddles", "hops": [{"hop": "the proton moves to another O", "saddles_on_the_way": 1, "H_moves_Å": [1.29], "film's_change": {"furthest_move": "O by 0.50 Å", "bonds_broken": "1 In–O"}, "saddle": {"its_unstable_mode_moves_most": "H", "hydrogen": [{"nearest_O_Å": 1.203, "next_O_Å": 1.24, "between_those_O_Å": 2.4, "nearest_O's_metals": "Ga at 2.10 Å (5 O), In at 2.12 Å (6 O), In at 2.19 Å (6 O)", "Bader_charge_e": 0.6}], "atoms_within_3.5_Å_of_the_moving_H_xyz": "H 0.00 0.00 0.00; O 0.45 -0.33 1.07; O -0.08 0.52 -1.12; In 2.03 -0.21 -0.45; O -2.25 -0.32 0.81; In -2.02 1.35 -0.51; Ga -1.18 0.33 2.20; O -0.93 2.03 1.35; O 1.35 -1.87 -1.56; In -0.34 -0.96 -2.62; O 2.36 1.74 0.52; O -1.32 -2.42 -1.31; Ga -2.26 -2.16 0.42; In 1.03 -1.98 2.25; O -0.77 -3.02 1.21", "imaginary_wavenumber_cm⁻¹": 889}, "end": {"hydrogen_is": "a hydroxyl", "hydrogen": [{"nearest_O_Å": 0.999, "next_O_Å": 1.65, "between_those_O_Å": 2.59, "nearest_O's_metals": "In at 2.16 Å (6 O), In at 2.25 Å (6 O), In at 2.45 Å (6 O)", "Bader_charge_e": 0.59}]}, "end_over_the_start_eV": {"r²SCAN": 0.33, "HSE06": 0.3, "DD-PBE0": 0.31, "HISS": 0.31, "HSE06, relaxed": 0.31}, "barrier_eV": {"r²SCAN": 0.49, "HSE06": 0.49, "DD-PBE0": 0.51, "HISS": 0.55, "HSE06, relaxed": 0.5}, "barrier's_range_across_methods": {"eV": 0.06, "percent_of_their_mean": 12}, "zero-point_change_eV": -0.12, "rates": {"100 °C": {"prefactor_THz": 65.0, "log10_of_the_rate_per_second": {"r²SCAN": 7.2, "HSE06": 7.1, "DD-PBE0": 7.0, "HISS": 6.4, "HSE06, relaxed": 7.1}, "range_in_decades": 0.8, "H's_rate_over_D's": 3.7}, "250 °C": {"prefactor_THz": 21.0, "log10_of_the_rate_per_second": {"r²SCAN": 8.6, "HSE06": 8.6, "DD-PBE0": 8.4, "HISS": 8.0, "HSE06, relaxed": 8.5}, "range_in_decades": 0.6, "H's_rate_over_D's": 2.7}, "400 °C": {"prefactor_THz": 11.0, "log10_of_the_rate_per_second": {"r²SCAN": 9.4, "HSE06": 9.4, "DD-PBE0": 9.3, "HISS": 8.9, "HSE06, relaxed": 9.3}, "range_in_decades": 0.4, "H's_rate_over_D's": 2.2}}}, {"hop": "the proton moves to another O", "saddles_on_the_way": 1, "H_moves_Å": [1.68], "film's_change": {"furthest_move": "Zn by 0.61 Å", "move_over_0.5_Å": "1 Zn, 2 Ga and 1 O", "bonds_broken": "1 In–O, 2 Ga–O and 1 Zn–O", "bonds_made": "1 Zn–O"}, "saddle": {"its_unstable_mode_moves_most": "H", "hydrogen": [{"nearest_O_Å": 1.166, "next_O_Å": 1.37, "between_those_O_Å": 2.54, "nearest_O's_metals": "Ga at 2.16 Å (5 O), In at 2.35 Å (5 O), In at 2.35 Å (6 O), In at 2.38 Å (5 O)", "Bader_charge_e": 0.59}], "atoms_within_3.5_Å_of_the_moving_H_xyz": "H 0.00 0.00 0.00; O -0.61 -0.64 -0.76; O 0.68 0.73 0.94; Ga -1.90 -0.80 0.97; O -0.41 -1.65 1.64; O 1.86 -0.49 -1.47; O -1.91 1.10 1.07; In 1.03 -2.31 -0.52; In 2.33 1.22 -0.26; In 0.25 0.48 -2.64; O 0.73 2.18 -1.43; In -1.13 2.52 -0.38; In 1.42 -0.57 2.45; Ga -0.89 1.76 2.46; O 2.35 -1.86 1.07; O -3.30 -0.90 -0.24; In -2.51 -1.21 -2.09", "imaginary_wavenumber_cm⁻¹": 892}, "end": {"hydrogen_is": "a hydroxyl", "hydrogen": [{"nearest_O_Å": 0.971, "next_O_Å": 2.16, "between_those_O_Å": 3.03, "nearest_O's_metals": "In at 2.18 Å (5 O), In at 2.25 Å (6 O), In at 2.35 Å (6 O)", "Bader_charge_e": 0.57}]}, "end_over_the_start_eV": {"r²SCAN": 0.53, "HSE06": 0.53, "DD-PBE0": 0.53, "HISS": 0.54, "HSE06, relaxed": 0.52}, "barrier_eV": {"r²SCAN": 1.0, "HSE06": 1.04, "DD-PBE0": 1.05, "HISS": 1.14, "HSE06, relaxed": 1.03}, "barrier's_range_across_methods": {"eV": 0.13, "percent_of_their_mean": 13}, "zero-point_change_eV": -0.13, "rates": {"100 °C": {"prefactor_THz": 9500.0, "log10_of_the_rate_per_second": {"r²SCAN": 2.4, "HSE06": 2.0, "DD-PBE0": 1.7, "HISS": 0.6, "HSE06, relaxed": 2.0}, "range_in_decades": 1.8, "H's_rate_over_D's": 4.7}, "250 °C": {"prefactor_THz": 2600.0, "log10_of_the_rate_per_second": {"r²SCAN": 5.8, "HSE06": 5.4, "DD-PBE0": 5.3, "HISS": 4.5, "HSE06, relaxed": 5.5}, "range_in_decades": 1.3, "H's_rate_over_D's": 3.0}, "400 °C": {"prefactor_THz": 1400.0, "log10_of_the_rate_per_second": {"r²SCAN": 7.6, "HSE06": 7.4, "DD-PBE0": 7.2, "HISS": 6.6, "HSE06, relaxed": 7.4}, "range_in_decades": 1.0, "H's_rate_over_D's": 2.4}}, "notes": ["Its prefactor is unusually large, as the modes are much softer at the saddle. The harmonic rate may be too high."]}, {"hop": "the proton moves to another O", "saddles_on_the_way": 3, "H_moves_Å": [4.09], "film's_change": {"furthest_move": "Ga by 0.35 Å"}, "saddle": {"its_unstable_mode_moves_most": "H", "hydrogen": [{"nearest_O_Å": 1.177, "next_O_Å": 1.27, "between_those_O_Å": 2.42, "nearest_O's_metals": "Ga at 1.91 Å (4 O), In at 2.19 Å (6 O), In at 2.25 Å (6 O)", "Bader_charge_e": 0.59}], "atoms_within_3.5_Å_of_the_moving_H_xyz": "H 0.00 0.00 0.00; O -0.51 0.24 1.04; O 0.39 0.13 -1.21; In 0.27 2.15 0.28; In -2.22 -1.01 0.29; Ga 0.82 -0.02 2.39; In 0.72 -2.02 -1.49; O 1.02 -1.80 1.91; O -1.30 -2.29 -1.09; In -1.42 0.95 -2.31; Ga 2.41 0.55 -1.52; O -2.73 0.68 -0.75; O 2.63 -1.09 -0.64; O 1.60 1.67 1.86; O 1.91 2.39 -1.22; O -0.86 2.89 -1.34", "imaginary_wavenumber_cm⁻¹": 810}, "end": {"hydrogen_is": "a hydroxyl", "hydrogen": [{"nearest_O_Å": 0.978, "next_O_Å": 2.3, "between_those_O_Å": 3.27, "nearest_O's_metals": "Ga at 2.22 Å (5 O), In at 2.29 Å (6 O), In at 2.37 Å (5 O), In at 2.47 Å (6 O)", "Bader_charge_e": 0.56}]}, "end_over_the_start_eV": {"r²SCAN": 0.61, "HSE06": 0.65, "DD-PBE0": 0.66, "HISS": 0.71}, "barrier_eV": {"r²SCAN": 1.14, "HSE06": 1.11, "DD-PBE0": 1.13, "HISS": 1.15, "HSE06, relaxed": 1.11}, "barrier's_range_across_methods": {"eV": 0.05, "percent_of_their_mean": 4}, "zero-point_change_eV": -0.11, "rates": {"100 °C": {"prefactor_THz": 160.0, "log10_of_the_rate_per_second": {"r²SCAN": -1.1, "HSE06": -0.8, "DD-PBE0": -1.0, "HISS": -1.3, "HSE06, relaxed": -0.7}, "range_in_decades": 0.6, "H's_rate_over_D's": 3.0}, "250 °C": {"prefactor_THz": 67.0, "log10_of_the_rate_per_second": {"r²SCAN": 2.9, "HSE06": 3.1, "DD-PBE0": 3.0, "HISS": 2.7, "HSE06, relaxed": 3.2}, "range_in_decades": 0.4, "H's_rate_over_D's": 2.4}, "400 °C": {"prefactor_THz": 41.0, "log10_of_the_rate_per_second": {"r²SCAN": 5.1, "HSE06": 5.3, "DD-PBE0": 5.2, "HISS": 5.0, "HSE06, relaxed": 5.3}, "range_in_decades": 0.3, "H's_rate_over_D's": 2.1}}, "notes": ["At the end, relaxing in HSE06 led to another structure, with a move of 1.0 Å, so that has no value."]}]}, {"charge": "−1", "start": {"hydrogen_is": "H on metal", "hydrogen": [{"nearest_O_Å": 2.253, "its_metals": "In at 1.75 Å (5 O), In at 2.08 Å (5 O)", "Bader_charge_e": -0.42}]}, "search": "22 relaxations at neighbouring places, 13 NEBs and 20 saddles", "ionising": "It can give electrons to the conduction band, as it becomes a hydroxyl. In r²SCAN the lowest such way found has its top 0.77 eV over the start. That is only an upper bound, and has no rate, since the band lies well over its true edge at this k-point.", "hops": [{"hop": "H moves among the metals", "saddles_on_the_way": 1, "H_moves_Å": [2.71], "film's_change": {"furthest_move": "O by 1.73 Å", "move_over_0.5_Å": "4 O", "bonds_broken": "3 In–O", "bonds_made": "2 In–O"}, "saddle": {"its_unstable_mode_moves_most": "H", "hydrogen": [{"nearest_O_Å": 2.383, "its_metals": "In at 1.78 Å (5 O)", "Bader_charge_e": -0.4}], "atoms_within_3.5_Å_of_the_moving_H_xyz": "H 0.00 0.00 0.00; In -0.27 0.78 -1.58; O -1.10 0.97 1.88; O 1.91 1.06 -1.49; O -2.57 -0.15 -0.67; O 1.03 -2.42 0.41; In -0.73 -2.15 1.42; O 2.26 0.40 1.52; Zn 0.48 0.40 2.72; O -0.07 -1.08 -2.59; In 1.46 -1.97 -1.54; Ga -2.78 0.33 1.14; Ga 2.30 -1.48 1.32; O -1.87 2.13 -1.68; O 0.82 -1.50 2.83; In 2.77 2.01 0.15", "imaginary_wavenumber_cm⁻¹": 90}, "end": {"hydrogen_is": "H on metal", "hydrogen": [{"nearest_O_Å": 2.401, "its_metals": "In at 1.91 Å (5 O), In at 2.04 Å (5 O), In at 2.25 Å (4 O)", "Bader_charge_e": -0.51}]}, "end_over_the_start_eV": {"r²SCAN": 0.47, "HSE06": 0.51, "DD-PBE0": 0.52, "HISS": 0.64, "HSE06, relaxed": 0.49}, "barrier_eV": {"r²SCAN": 0.74, "HSE06": 0.73, "DD-PBE0": 0.73, "HISS": 0.77, "HSE06, relaxed": 0.72}, "barrier's_range_across_methods": {"eV": 0.05, "percent_of_their_mean": 7}, "zero-point_change_eV": -0.02, "rates": {"100 °C": {"prefactor_THz": 9.4, "log10_of_the_rate_per_second": {"r²SCAN": 3.0, "HSE06": 3.2, "DD-PBE0": 3.1, "HISS": 2.5, "HSE06, relaxed": 3.3}, "range_in_decades": 0.7, "H's_rate_over_D's": 1.2}, "250 °C": {"prefactor_THz": 8.2, "log10_of_the_rate_per_second": {"r²SCAN": 5.8, "HSE06": 5.9, "DD-PBE0": 5.9, "HISS": 5.5, "HSE06, relaxed": 6.0}, "range_in_decades": 0.5, "H's_rate_over_D's": 1.1}, "400 °C": {"prefactor_THz": 7.7, "log10_of_the_rate_per_second": {"r²SCAN": 7.4, "HSE06": 7.4, "DD-PBE0": 7.4, "HISS": 7.1, "HSE06, relaxed": 7.5}, "range_in_decades": 0.4, "H's_rate_over_D's": 1.1}}}, {"hop": "H moves among the metals", "saddles_on_the_way": 2, "H_moves_Å": [4.15], "film's_change": {"furthest_move": "O by 0.86 Å", "move_over_0.5_Å": "2 O", "bonds_broken": "1 In–O and 1 Zn–O", "bonds_made": "2 In–O"}, "saddle": {"its_unstable_mode_moves_most": "H", "hydrogen": [{"nearest_O_Å": 2.316, "its_metals": "Ga at 1.69 Å (4 O), Zn at 1.69 Å (4 O)", "Bader_charge_e": -0.47}], "atoms_within_3.5_Å_of_the_moving_H_xyz": "H 0.00 0.00 0.00; Ga -0.45 1.24 1.05; Zn 0.14 -0.17 -1.68; O -1.17 -0.22 1.99; O 1.38 1.64 1.01; O -1.53 -1.26 -1.30; O 1.96 -0.91 -1.25; O 0.59 2.03 -1.71; O -1.68 2.19 -0.04; In -2.41 -1.31 0.67; In 0.70 -1.84 2.15; In 3.04 0.21 0.16; Ga -1.23 2.40 -1.88; O 2.62 -1.17 1.76; O 0.95 -3.24 0.50; O -1.52 0.86 -2.96", "imaginary_wavenumber_cm⁻¹": 118}, "end": {"hydrogen_is": "H on metal", "hydrogen": [{"nearest_O_Å": 2.36, "its_metals": "Zn at 1.63 Å (4 O), Ga at 1.77 Å (4 O)", "Bader_charge_e": -0.48}]}, "end_over_the_start_eV": {"r²SCAN": 0.79, "HSE06": 0.82, "DD-PBE0": 0.83, "HISS": 0.84, "HSE06, relaxed": 0.8}, "barrier_eV": {"r²SCAN": 0.95, "HSE06": 1.02, "DD-PBE0": 1.04, "HISS": 1.15, "HSE06, relaxed": 1.02}, "barrier's_range_across_methods": {"eV": 0.2, "percent_of_their_mean": 19}, "zero-point_change_eV": 0.0, "rates": {"100 °C": {"prefactor_THz": 1.6, "log10_of_the_rate_per_second": {"r²SCAN": -0.7, "HSE06": -1.6, "DD-PBE0": -1.8, "HISS": -3.4, "HSE06, relaxed": -1.6}, "range_in_decades": 2.7, "H's_rate_over_D's": 0.9}, "250 °C": {"prefactor_THz": 1.6, "log10_of_the_rate_per_second": {"r²SCAN": 3.0, "HSE06": 2.3, "DD-PBE0": 2.2, "HISS": 1.1, "HSE06, relaxed": 2.3}, "range_in_decades": 1.9, "H's_rate_over_D's": 1.0}, "400 °C": {"prefactor_THz": 1.6, "log10_of_the_rate_per_second": {"r²SCAN": 5.1, "HSE06": 4.5, "DD-PBE0": 4.4, "HISS": 3.6, "HSE06, relaxed": 4.5}, "range_in_decades": 1.5, "H's_rate_over_D's": 1.0}}}]}], "note_on_the_runs": "A run of rough relaxations has up to four, with the time of all and the steps of the longest.", "run_times": ["rough r²SCAN relaxations of a search, in our DFT code, 11 runs (172 atoms): 86 to 787 s each on 8 vCPUs (AMD EPYC).", "rough r²SCAN bands, with their saddles and descents, in our DFT code, 41 runs (172 atoms): 112 to 2,104 s each on 8 vCPUs (AMD EPYC, Intel Xeon).", "r²SCAN saddle search and single point, in our DFT code, 6 runs (172 atoms): 288 to 381 s each on 8 vCPUs (AMD EPYC).", "single points in HSE06, DD-PBE0, HISS, with the search for lower states, in our DFT code, 10 runs (172 atoms): 45 to 60 s each on one H200.", "HSE06 saddle search and single point, in our DFT code, 4 runs (172 atoms): 27 to 40 s each on one H200.", "r²SCAN relaxation and single point, in our DFT code, 5 runs (172 atoms): 213 to 329 s each on 8 vCPUs (AMD EPYC).", "HSE06 relaxation and single point, in our DFT code, 5 runs (172 atoms): 24 to 28 s each on one H200.", "the whole cell's rough r²SCAN force constants, by finite differences, in our DFT code, 7 runs (172 atoms): 172 to 204 s each on one H200.", "HSE06 saddle search and single point, in our DFT code (172 atoms): 34 s on one H100.", "the whole cell's rough r²SCAN force constants, by finite differences, in our DFT code (172 atoms): 187 s on one H100.", "single points in r²SCAN, HSE06, DD-PBE0, HISS, with the search for lower states, in our DFT code, 2 runs (172 atoms): 53 to 62 s each on one H100."]}